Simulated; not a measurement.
{"formula": "Sb2Po2S", "space_group": "R-3m", "property": "one free layer's structure and bands, and the energy to peel it off the crystal", "method": {"name": "r²SCAN+rVV10, with HSE06 for the gap that is marked so", "program": "dft", "known_error": "In our tests its exfoliation energies lay within the wide scatter of measurements for three crystals and 35% under the one measurement for a fourth, the gaps of 11 monolayers were on average a fifth narrower than tunnelling spectra give on a substrate (which itself narrows them), and the ionisation energies of three dichalcogenides were within 0.15 eV of the usual values on a substrate, so that with the narrow gaps their affinities came out 0.4 to 0.6 eV too large, while wide-gap BN's ionisation energy was 1.5 eV too small. Those tests were all without HSE06."}, "notes": ["The layer's other figures leave out spin–orbit coupling.", "The layer was relaxed with about 14 Å of vacuum between its images, keeping its symmetry, and wasn't tested for distortions or unstable vibrations. Its cell is converged to about 0.3% by its stress, with any steps made between relaxations in fixed cells.", "The space group and the ground state are the bulk crystal's, as are the sizes of the errors in the later notes, though their warnings about the method hold for the layer too.", "The remaining notes are on the crystal's structure and ground state.", "Nearly all the compounds of Po from which the hull is built are copies of like elements' compounds, so a missing competing phase is likelier than usual."], "caution": "Some of these results are doubtful; see the notes after them.", "structure": {"free_layer": {"layer_group_in_its_standard_setting": "p-3m1", "cell": {"a": 4.213, "b": 4.213, "gamma": 120.0}, "columns": ["element", "x", "y", "height_Å"], "atoms": [["Sb", 0.6667, 0.3333, -1.634], ["Sb", 0.3333, 0.6667, 1.634], ["Po", 0.3333, 0.6667, -3.455], ["Po", 0.6667, 0.3333, 3.455], ["S", 0.0, 0.0, 0.0]], "relaxed_in": "r²SCAN+rVV10"}, "bulk_crystal": {"cell": {"a": 4.23, "c": 30.106}, "sites": [["Sb", "6c", 0, 0, 0.3873], ["Po", "6c", 0, 0, 0.2189], ["S", "3a", 0, 0, 0]], "relaxed_in": "r²SCAN+rVV10", "starting_structure": "a guess, made by putting other elements into another crystal's structure, with its cell estimated from like compounds, by learned potentials and a fit to DFT's volumes"}}, "values": {"exfoliation_energy_meV_per_Å2": 23.2, "exfoliation_energy_meV_per_atom": 72, "layer_band_gap_eV": 0.62, "layer_gap_is_direct": false, "layer_least_direct_gap_eV": 0.96, "layer_valence_top_at": "a point 0.1 of the way from Γ to K", "layer_conduction_bottom_at": "Γ", "layer_band_gap_hse06_eV": 0.79, "layer_band_gap_with_spin_orbit_eV": 0.0, "layer_ionisation_energy_eV": 4.67, "layer_electron_affinity_eV": 4.05, "layer_magnetic_order": "none", "layer_thickness_between_outermost_nuclei_Å": 6.91, "layer_strain_when_freed_percent": -0.4, "layer_spacing_in_the_crystal_Å": 10.04, "shortest_contact_between_layers_Å": 3.98}, "ground_state": {"method": "r²SCAN+rVV10", "program": "dft", "energy_above_hull_meV_per_atom": 8, "magnetic_order": "none"}, "notes_on_the_results": {"notes": ["Where the edges lie is less sure than the gap, since other valleys may come close.", "In HSE06, by the DFT code, at the same positions and without spin–orbit coupling, the layer's gap is 0.79 eV, indirect by 0.38 eV. The crystal's gap in HSE06 is zero.", "In the DFT code's r²SCAN+rVV10, the layer's gap is none, or under 0.05 eV, with spin–orbit coupling and 0.62 eV without. The coupling may have inverted the bands, which wasn't tested.", "The shortest contact between the crystal's layers is Po–Po, which may be partly a chemical bond, unlike those in the van der Waals crystals of our tests.", "The remaining notes are on the crystal's structure and ground state.", "The ground state's bands, in r²SCAN+rVV10, touch or overlap only slightly, and that functional can close a real gap."]}, "run_times": {"this_property": ["r²SCAN+rVV10 single point, 7 runs (5 atoms): from 17 s (169 k-points, cell with vacuum) to 92 s (1,183 k-points) on 4 vCPUs (Intel Xeon), summing to 4.8 min.", "r²SCAN+rVV10 single point (5 atoms, 1,183 k-points): 37 s on 16 vCPUs (Intel Xeon).", "r²SCAN+rVV10 relaxation in a fixed cell, 3 runs (5 atoms, 169 k-points, cell with vacuum, 3 steps): 13 to 35 s each on 16 vCPUs, summing to 71 s.", "r²SCAN+rVV10 single point with band energies, 12 runs (5 atoms, 64 k-points, cell with vacuum): from 12 s (bands at 7 k-points) to 38 s (bands at 72 k-points) on 4 vCPUs (Intel Xeon), summing to 5.2 min.", "HSE06 single point with band energies, 5 runs (5 atoms): from 37 s (100 k-points, bands at 19 k-points) to 74 s (98 k-points, bands at 5 k-points, cell with vacuum) on 16 vCPUs (Intel Xeon), summing to 4.7 min.", "r²SCAN+rVV10+SOC single point with band energies (5 atoms, 36 k-points, bands at 12 k-points, cell with vacuum): 39 s on 16 vCPUs (Intel Xeon).", "Together these used 2.6 vCPU-hours."]}}